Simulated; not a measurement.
{"step": "Rh(hfac)(CO)2* → Rh(hfac)(CO)* + CO*", "covered_by": "B*, 20 in the cell, or 11.2 a nm²", "abbreviations": {"hfac": "hexafluoroacetylacetonate, C5HO2F6"}, "face": "Rh(211)", "about": "Part of a network of reactions for the thermal atomic layer deposition of Rh on itself. The slab was cut from the crystal at rev-vdW-DF2's lattice (a = 3.811 Å), and is 8.4 Å thick, with its lowest 50% of atoms held. It has (111) terraces three atoms wide, between (100) steps. In rev-vdW-DF2's tests of this slab with Cl, CO and an adatom, a finer k-mesh than the energies' moved an energy of adsorption by up to 0.02 eV (1.3%), a wider cell (where the site was the same) by 0.006 eV (0.4%), and more held layers by 0.03 eV (1.7%), where the percentages are of those energies' mean size. The clean slab has no moment in rev-vdW-DF2, but r²SCAN+rVV10 has a magnetic state that is 2 meV an atom lower, which isn't used.", "method": "Plane-wave PAW DFT in our DFT code. rev-vdW-DF2 made the structures and vibrations, from starts that learned potentials proposed, and r²SCAN+rVV10, optB88-vdW and RPBE are single points on those structures. optB88-vdW is close kin to rev-vdW-DF2, so their agreement shows little. RPBE has no dispersion, so it binds large fragments too weakly, to the slab and to each other. A star marks what is adsorbed. Energies are electronic, with no zero-point energy unless they say so. PET-MAD ran with D3 dispersion. The slab is Rh120, with its lowest 60 atoms held, in a cell of 1.78 nm² by 27.5 Å, with a dipole correction. Its k-mesh is 2×2 shifted for structures and 2×2 shifted for energies, which are extrapolated from a Gaussian smearing of 0.2 eV. Each energy had a search for lower electronic states. rev-vdW-DF2's also tested for a magnet, and the other methods have spin only where it found one. In a bond or a structure the slab's atoms are marked (s) and the layer's (l), and z is from the slab's highest atom under the layer alone. Atoms count as bonded within 1.22 times the sum of their covalent radii plus 0.1 Å, and hollows of different stacking aren't told apart. Wavenumbers are with the slab held still, so by the reduced mass the stretch of a bond to one of its atoms is too low, by up to about half where that atom is much the lighter. The layer is held still too, so the stretch of a heavy atom's bond to one of its light atoms can be several times too low. The layer serves as the surface. Its atoms stay near their places in the lowest arrangement found in which all touch the slab, and none of the slab's moves by over about 1.8 Å. Each energy is taken against that layer alone. Whatever the equation names is added to the whole layer. Whether such a layer would form, or last at a process's temperature, isn't tested here. Each reactant and product is at its lowest found, in a cell of its own with the whole layer.", "the_layer_alone_in_rev-vdW-DF2": {"copies_by_their_bonds": {"B to 5 Rh": 11, "B to 6 Rh": 6, "B to 7 Rh": 2, "B to 3 Rh": 1}, "contacts_of_bonding_length_between_copies": {"B–B": 2}, "copies_under_a_slab_atom": 9, "it_rebuilds_the_face": "It moves atoms of the slab by up to about 1.6 Å."}, "search": "The learned potential PET-MAD began 18 scans and 40 guesses with the bonds half made, and refined the lowest. DFT tried 3 of its lowest paths, and a lower one may exist. Moves between sites are taken to be faster than the step.", "known_errors": ["Against 15 barriers of small molecules on Ru, Rh, Ir and NiAl, derived from measurements (three are those of functionals that match molecular beams, one of them RPBE), the mean absolute error was 0.41 eV (46% of the mean size) in rev-vdW-DF2, 0.50 (55%) in r²SCAN+rVV10, 0.35 (39%) in optB88-vdW and 0.16 (18%) in RPBE. On average rev-vdW-DF2 put the 7 from the gas 0.56 eV (77%) too low, the 5 splittings on the surface 0.29 eV (31%) too low and the 3 recombinations 0.28 eV (22%) too high. In rev-vdW-DF2, 29 differences between them of over 0.2 eV (0.87 on average) were 58% off, and 86% had the right sign. So rev-vdW-DF2 missed our pass mark (0.2 eV and 25%, with differences under 50% off and 85% right in sign). RPBE met it. Trends between faces are barely tested. No measured case had a halogen, a precursor or a large ligand, or was on Mo or a silicide.", "In all 26 whole reactions that were checked against tabulated enthalpies (of metal halides, carbonyls and RuO₄), all four methods put the way from the gaseous precursor to the film too far uphill, by a mean 1.6 to 1.9 eV a molecule (47% to 57% of the mean size). Their spread doesn't show this error, and how it's shared among the steps is unknown.", "That check is of clean faces. Among spectators only two values were checked, water's binding among O on Ru and CO's barrier to burning among O on Rh (with 0.44 of a layer, against the measured 0.5), and the mean absolute error was 0.18 eV (20% of the mean size) in rev-vdW-DF2, 0.33 (37%) in r²SCAN+rVV10, 0.18 (21%) in optB88-vdW and 0.27 (30%) in RPBE. These are too few for a pass.", "A lower arrangement may exist. A fragment that is no step's reactant has seldom had such a start.", "Of 161 random states and tops on covered faces, a search twice as long from another seed found one lower by over 0.1 eV for 29 (18%), by 1.12 eV at most, and only a higher one for 25. It found one for 1 of the 2 that had none.", "In 14 random cases with no spin in the narrower cells, VASP's r²SCAN+rVV10 gave the saddles' heights over their two ends within 0.008 eV of this program's on average (1.0% of their mean size), and 0.04 eV at worst."], "outcome": "The top is a saddle that was converged on DFT's forces, with a negative curvature along its mode. DFT relaxations from its two sides gave the structures before and after it. Those could stop at 0.05 eV/Å, so either may be a shelf and no true minimum.", "top_above_the_reactants_eV": {"covered": {"rev-vdW-DF2": 0.14, "r²SCAN+rVV10": 0.16, "optB88-vdW": 0.12, "RPBE": 0.08, "range": "0.08 eV, 64% of their mean size (0.04 eV without RPBE)"}}, "top_above_the_free_molecule_eV": {"covered": {"rev-vdW-DF2": -3.13, "r²SCAN+rVV10": -3.8, "optB88-vdW": -3.14, "RPBE": -0.47, "range": "3.33 eV, 126% of their mean size (0.67 eV without RPBE)", "signs": "agree"}, "clean": {"rev-vdW-DF2": -3.77, "r²SCAN+rVV10": -4.64, "optB88-vdW": -3.74, "RPBE": -0.91}}, "rates": {"about": "By transition-state theory, at kT/h over the highest in free energy of the top and the two sides, with no tunnelling, diffusion or count of equivalent paths. Where two fragments meet, a constant is per site, and is to be multiplied by both coverages. The adsorbate's atoms vibrate harmonically on a rigid slab, with imaginary modes and those under 50 cm⁻¹ raised to that, which understates the entropy of what is loosely bound. They leave out the layer's own vibrations and the entropy of its arrangements. The products apart have no energy here, so no rise to them is counted.", "°C": [200, 300, 400], "forward": {"rev-vdW-DF2_zero_point_change_to_the_top_eV": -0.01, "rev-vdW-DF2_prefactor_over_the_top_at_300_°C_per_s": "1.1e+13", "log10_rate_constant_per_s": {"rev-vdW-DF2": [11.6, 11.9, 12.1], "r²SCAN+rVV10": [11.5, 11.8, 12.0], "optB88-vdW": [11.9, 12.1, 12.3], "RPBE": [12.3, 12.5, 12.6], "range": [0.8, 0.7, 0.6], "range_without_RPBE": [0.4, 0.3, 0.3]}}, "from_the_gas": {"about": "Of an ideal gas that is trapped at every collision, and then either leaves or takes this step, on 15 sites a nm².", "collisions_per_site_and_s_at_10_Pa": [4200.0, 3800.0, 3500.0], "log10_chance_per_collision": {"rev-vdW-DF2": [0.0, 0.0, 0.0], "r²SCAN+rVV10": [0.0, 0.0, 0.0], "optB88-vdW": [0.0, 0.0, 0.0], "RPBE": [-1.2, -2.0, -2.6], "range": [1.2, 2.0, 2.6], "range_without_RPBE": [0.0, 0.0, 0.0]}}}, "in_rev-vdW-DF2": {"apart": {"Rh(hfac)(CO)2*": "Rh to 1 B and 3 Rh; C to 1 Rh (×5)"}, "along_the_path": {"before": {"eV_against_the_top_on_the_structures_mesh": -0.14, "parting_Rh1–C4_Å": 2.09, "bonded": "Rh to 1 B and 3 Rh; C to 1 Rh (×5)"}, "top": {"eV_against_the_top_on_the_structures_mesh": 0.0, "parting_Rh1–C4_Å": 2.69, "bonded": "Rh to 1 B and 3 Rh; C to 1 Rh (×5); O to 1 Rh"}, "after": {"eV_against_the_top_on_the_structures_mesh": -0.32, "parting_Rh1–C4_Å": 3.48, "bonded": "Rh to 1 B and 3 Rh; C to 1 Rh (×3); C to 2 Rh; O to 1 Rh"}}, "at_the_top": {"bonds_to_the_slab_Å": {"Rh1–B(l)": [2.05], "Rh1–Rh(s)": [2.66, 2.73, 2.83], "C2–Rh(s)": [2.0], "C4–Rh(s)": [1.88], "O6–Rh(s)": [2.38], "C7–Rh(s)": [2.17], "C8–Rh(s)": [2.24], "C10–Rh(s)": [2.46]}, "own_bonds_Å": {"Rh1–C2": 2.02, "C2–O3": 1.17, "C4–O5": 1.16, "Rh1–O6": 2.15, "O6–C7": 1.32, "C7–C8": 1.47, "C8–C10": 1.44, "Rh1–O11": 2.1, "C10–O11": 1.28, "C10–C12": 1.54, "C12–F13": 1.34, "C12–F14": 1.36, "C12–F15": 1.35, "C7–C16": 1.54, "C16–F17": 1.35, "C16–F18": 1.36, "C16–F19": 1.36}, "bader_charge_e": -0.86, "bader_charges_e": {"Rh1": 0.49, "C2": 0.85, "O3": -1.06, "C4": 0.91, "O5": -1.09, "O6": -1.0, "C7": 0.61, "C8": -0.12, "C10": 0.76, "O11": -1.03, "C12": 1.76, "F13": -0.64, "F14": -0.64, "F15": -0.61, "C16": 1.76, "F17": -0.64, "F18": -0.64, "F19": -0.61}, "work_function_eV": {"the_layer_alone": 5.22, "with_it": 5.59}, "wavenumbers_cm-1": "118i 38 51 53 54 60 63 64 73 90 104 125 153 159 165 204 214 223 234 246 264 283 337 367 376 380 402 425 426 446 457 466 483 500 550 563 604 628 662 715 772 810 899 999 1049 1062 1078 1101 1106 1168 1218 1282 1369 1405 1855 1957 3001", "structure_Å": "Rh1 0.00 0.00 1.19; C2 -1.01 -1.73 1.46; O3 -1.37 -2.29 2.42; C4 -2.42 1.18 1.12; O5 -2.84 1.33 2.19; O6 0.72 1.99 1.59; C7 2.02 2.24 1.61; C8 3.01 1.15 1.50; H9 4.05 1.47 1.59; C10 2.74 -0.17 2.00; O11 1.61 -0.67 2.35; C12 3.93 -0.97 2.57; F13 3.79 -2.30 2.40; F14 5.13 -0.60 2.02; F15 4.02 -0.73 3.89; C16 2.40 3.39 2.56; F17 1.56 4.43 2.46; F18 3.66 3.83 2.34; F19 2.35 2.95 3.84; Rh(s) 2.33 0.16 -0.40; Rh(s) -1.73 0.92 -0.61; Rh(s) -1.05 -1.84 -0.54; B(l) 0.19 -0.17 -0.85; Rh(s) 1.64 2.83 -0.43"}}, "notes": ["Rh(hfac)(CO)2* is bound differently on the clean face (Rh to 5 Rh; C to 1 Rh (×4); O to 1 Rh), so the two faces' values are of unlike states."], "run_times": ["a search for a fragment's layers with the learned potential PET-MAD (162 atoms): 10,032 s on 16 vCPUs (AMD EPYC).", "anneals by molecular dynamics, and relaxations with a learned potential, and not DFT (140 atoms): 76 s on one shared H100.", "relaxations with a learned potential, and not DFT (140 atoms): 1 s on one shared H100.", "rev-vdW-DF2 relaxation of a slab in our DFT code, 4 runs (140 atoms): 194 to 329 s each on 16 vCPUs (AMD EPYC).", "rev-vdW-DF2 single point on a slab in our DFT code, with a search for lower electronic states, 3 runs (140 atoms): 91 to 1,140 s each on 16 vCPUs (AMD EPYC, Intel Xeon).", "a search for a fragment's poses with the learned potential PET-MAD (159 atoms): 2,841 s on 16 vCPUs (AMD EPYC).", "a search for a step's saddles with the learned potential PET-MAD (159 atoms): 1,034 s on 16 vCPUs (AMD EPYC).", "rev-vdW-DF2 search for a saddle and its ends in our DFT code, with the learned potential PET-MAD choosing the steps (159 atoms): 3,620 s on 16 vCPUs (AMD EPYC).", "r²SCAN+rVV10 single point on a slab in our DFT code, with a search for lower electronic states, 2 runs (140 to 159 atoms): 618 to 1,359 s each on 16 vCPUs (Intel Xeon).", "optB88-vdW single point on a slab in our DFT code, with a search for lower electronic states, 2 runs (140 to 159 atoms): 154 to 731 s each on 16 vCPUs (AMD EPYC, Intel Xeon).", "RPBE single point on a slab in our DFT code, with a search for lower electronic states, 2 runs (140 to 159 atoms): 81 to 135 s each on 16 vCPUs (AMD EPYC).", "a run of our DFT code that needed more memory (159 atoms): 1,454 s on 16 vCPUs (Intel Xeon).", "rev-vdW-DF2 single point on a slab in our DFT code, with a search for lower electronic states (159 atoms): 846 s on 32 vCPUs (Intel Xeon).", "rev-vdW-DF2 force constants of an adsorbate by finite differences in our DFT code, 4 runs (159 atoms): 1,337 to 2,987 s each on 16 vCPUs (AMD EPYC, Intel Xeon)."]}